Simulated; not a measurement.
{"formula": "Li8Co5Fe3O16", "space_group": "P2/m", "property": "magnetic ground state among collinear orders", "method": {"name": "r²SCAN+U (U = 2.3 eV on Co and 2.5 eV on Fe)", "program": "dft", "known_error": "On oxides and halides with a U in our tests, it told rightly whether a magnet has a net moment or is an antiferromagnet in 158 of 184, missed measured ordered moments by 0.3 μB on average, and gave an order to 10 of 11 that really have none. Its competing phases and elements may have used any of our builds. Put on one zero, their energies agreed within 0.13 meV per atom in nine of ten, but about one magnetic run in fifty ended in another state."}, "notes": ["The moments are spins alone, and a site's is that within a sphere whose radius is about 0.4 of its atom's shortest bond.", "A label such as Fe1 counts that element's sites, in the structure's order.", "In our tests on oxides, the gap in r²SCAN with a U missed measured ones by 0.5 eV on average, and was about as often too wide as too narrow."], "caution": "Some of these results are doubtful; see the notes after them.", "structure": {"cell": {"a": 5.028, "b": 2.861, "c": 18.746, "beta": 94.81}, "sites": [["Li", "1a", 0, 0, 0], ["Li", "1g", 0.5, 0, 0.5], ["Li", "2m", 0.2524, 0, 0.755], ["Li", "2n", 0.1255, 0.5, 0.8779], ["Li", "2n", 0.3745, 0.5, 0.6286], ["Co", "1e", 0.5, 0.5, 0], ["Co", "2m", 0.3748, 0, 0.1217], ["Co", "2n", 0.2522, 0.5, 0.2437], ["Fe", "1f", 0, 0.5, 0.5], ["Fe", "2m", 0.1286, 0, 0.3691], ["O", "2m", 0.0955, 0, 0.1854], ["O", "2m", 0.1737, 0, 0.564], ["O", "2m", 0.3436, 0, 0.9414], ["O", "2m", 0.418, 0, 0.3016], ["O", "2n", 0.0409, 0.5, 0.6944], ["O", "2n", 0.2182, 0.5, 0.0632], ["O", "2n", 0.3011, 0.5, 0.4335], ["O", "2n", 0.4698, 0.5, 0.82]], "relaxed_in": "r²SCAN+U (U = 2.3 eV on Co and 2.5 eV on Fe)", "starting_structure": "a calculated one from the Materials Project"}, "values": {"magnetic_order": "antiferromagnetic", "kind_of_order_is_decided_in_this_method": true, "net_moment_μB_per_formula_unit": 0.0, "site_moments_μB": {"Fe1": [3.98, -3.98], "Fe2": [3.97, -3.97], "O2": [0.32, -0.32], "O4": [0.12, -0.12], "O5": [0.23, -0.23], "O7": [0.32, -0.32]}, "list_of_orders": [{"order": "the ground state's order (spins opposed in none of the Fe1–Fe1 pairs at 2.86 Å, none of the Fe1–Fe2 pairs at 2.96 Å, all of the Fe1–Fe1 pairs at 5.03 Å and all of the Fe2–Fe2 pairs at 13.79 Å)", "energy_meV_per_magnetic_atom": -2.2}, {"order": "spins opposed in none of the Fe1–Fe1 pairs at 2.86 Å, none of the Fe1–Fe2 pairs at 2.96 Å, all of the Fe1–Fe1 pairs at 5.03 Å and none of the Fe2–Fe2 pairs at 13.79 Å", "energy_meV_per_magnetic_atom": -2.2}, {"order": "parallel spins", "energy_meV_per_magnetic_atom": 0}, {"order": "spins opposed in all of the Fe1–Fe1 pairs at 2.86 Å, half of the Fe1–Fe2 pairs at 2.96 Å, none of the Fe1–Fe1 pairs at 5.03 Å and none of the Fe2–Fe2 pairs at 13.79 Å", "energy_meV_per_magnetic_atom": 21}]}, "ground_state": {"method": "r²SCAN+U", "program": "dft", "energy_above_hull_meV_per_atom": 20}, "notes_on_the_results": {"notes": ["By their coarse meshes of k-points, the list's energies can be several meV off.", "Spins are parallel out to 5.01 Å, and opposed in all of the Fe1–Fe1 pairs at 5.03 Å and in all of the Fe2–Fe2 pairs at 5.03 Å. The spins form alternating (101) layers, 4.7 Å apart.", "This is the lowest state found from 24 collinear starts. The list's distances and energies, per Fe, are from rougher runs with fewer k-points, on the structure relaxed from parallel spins. With the full k-points, and relaxed only where that promised a gain, this state lies 2.2 meV per Fe below parallel spins. Relaxing this order promised next to no gain, so its structure is the one to which the parallel start relaxed. The list leaves out further states.", "In r²SCAN+U, the closest state found with a higher spin on some of its Co lies 672 meV per such Co above the ground state. The balance between spin states depends strongly on the U, so the real crystal may be in another.", "Its competing phases had fewer starts in their searches, so one with Co may have a lower state too, which would raise the energy above the hull."]}}